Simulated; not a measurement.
{"formula": "LiPt2CdH", "space_group": "P4/mmm", "property": "relaxed structure and formation energy", "method": {"name": "r²SCAN", "program": "our DFT code", "known_error": "On compounds other than oxides and halides in our tests, it missed measured formation enthalpies by 0.06 eV per atom and volumes by 1.6% on average. Its competing phases and elements may have used any of our builds. Put on one zero, their energies agreed within 0.13 meV per atom in nine of ten, but about one magnetic run in fifty ended in another state."}, "notes": ["A learned potential took the relaxation's first steps, and DFT finished it. No distortion of lower symmetry was looked for, except any that an order of spins or orbitals brings, so the crystal may be unstable against one.", "The values with spin–orbit coupling rest on a further run, with no atom moved. All the others leave it out. In our tests on six compounds, our DFT code and VASP differed by 0.01 eV per atom on average in the coupling's effect on the formation energy.", "The hull is built from a list of measured and predicted phases of these elements, in the same method. Most of those were relaxed by a learned potential and then loosely by DFT, which in a few left the potential's cell as it was.", "In our tests the cohesive energies of 22 transition metals missed by 0.4 eV per atom on average, and a compound carries its elements' errors in proportion.", "The states at the Fermi level are averaged over about 0.1 eV.", "The formation energy leaves out zero-point energy, which matters with so much hydrogen.", "The formation energy is relative to bcc Li, fcc Pt, hcp Cd and H₂ molecules.", "Our list of phases has no other structure of this formula, so none was compared."], "values": {"formation_energy_eV_per_atom": -0.459, "energy_above_hull_meV_per_atom": 21, "cohesive_energy_eV_per_atom": 3.73, "band_gap_eV": 0.0, "states_at_fermi_level_per_eV_per_atom": 0.2, "unenhanced_sommerfeld_coefficient_mJ_per_K2_per_mol_of_atoms": 0.47, "density_g_per_cm3": 13.24, "volume_Å3_per_atom": 12.81, "magnetic_order": "none", "formation_energy_with_spin_orbit_eV_per_atom": -0.433, "band_gap_with_spin_orbit_eV": 0.0, "states_at_fermi_level_with_spin_orbit_per_eV_per_atom": 0.2, "dimensions_of_bonding": 3, "is_polar": false, "nearest_neighbours_Å": {"Pt–H": 1.99, "Li–H": 2.02, "Li–Cd": 2.81}, "neighbours": {"Li": "2 H at 2.02 Å (180° apart), 4 Cd at 2.81 Å and 8 Pt at 2.84 Å", "Pt": "2 H at 1.99 Å (180° apart), 4 Pt at 2.81 Å, 4 Li at 2.84 Å and 4 Cd at 2.84 Å", "Cd": "4 Li at 2.81 Å and 8 Pt at 2.84 Å [cuboctahedron]", "H": "4 Pt at 1.99 Å and 2 Li at 2.02 Å [HPt₄Li₂ octahedron]"}, "shortest_distances_of_other_pairs_Å": {"Li–Li": 3.98, "Cd–Cd": 3.98}, "lowest_mixture_of_other_formulas": [{"formula": "PtCd", "space_group": "P4/mmm", "share_of_atoms": 0.4, "formation_energy_eV_per_atom": -0.403, "structure_is_from": "the Materials Project"}, {"formula": "Li2PtH4", "space_group": "P4/mmm", "share_of_atoms": 0.35, "formation_energy_eV_per_atom": -0.488, "structure_is_from": "our own calculations"}, {"formula": "Li3Pt5", "space_group": "R-3m", "share_of_atoms": 0.2, "formation_energy_eV_per_atom": -0.578, "structure_is_from": "Alexandria"}, {"formula": "LiPt", "space_group": "P-6m2", "share_of_atoms": 0.05, "formation_energy_eV_per_atom": -0.641, "structure_is_from": "the Materials Project"}], "energy_above_that_mixture_meV_per_atom": 21}, "structure": {"cell": {"a": 3.977, "c": 4.048}, "sites": [["Li", "1a", 0, 0, 0], ["Pt", "2e", 0, 0.5, 0.5], ["Cd", "1c", 0.5, 0.5, 0], ["H", "1b", 0, 0, 0.5]], "relaxed_in": "r²SCAN", "before_relaxation": {"source": "a calculated one from the Open Quantum Materials Database", "space_group": "P4/mmm", "cell": {"a": 4.005, "c": 4.058}, "sites": [["Li", "1a", 0, 0, 0], ["Pt", "2e", 0, 0.5, 0.5], ["Cd", "1c", 0.5, 0.5, 0], ["H", "1b", 0, 0, 0.5]]}}, "notes_on_the_results": {"notes": ["No lower state came from starting with parallel spins.", "Its electrons could fill whole bands, but these overlap the next by at least 1.96 eV."]}, "run_times": {"relaxation_and_ground_state": ["The learned potential PET-MAD, first guess at the structure, which DFT may not use (5 atoms): 19 s on 4 vCPUs (Intel Xeon).", "Our DFT code, r²SCAN single point, 5 runs (5 atoms): from 5 s (490 k-points, light settings) to 9 s (1,296 k-points) on 4 vCPUs (Intel Xeon), summing to 37 s.", "Our DFT code, r²SCAN relaxation, 2 runs (5 atoms): 12 s (588 k-points, 5 steps) and 19 s (1,296 k-points, 4 steps) on 4 vCPUs (Intel Xeon).", "Our DFT code, r²SCAN single point with band energies (5 atoms, 686 k-points, bands at 292 k-points): 16 s on 4 vCPUs (Intel Xeon).", "Our DFT code, r²SCAN single point with density of states (5 atoms, 250 k-points, 2,000-point k-mesh for the density of states): 12 s on 4 vCPUs (Intel Xeon).", "Our DFT code, r²SCAN+SOC single point with density of states (5 atoms, 250 k-points, 2,000-point k-mesh for the density of states): 11 s on 16 vCPUs (Intel Xeon).", "Together these used 11 vCPU-minutes."]}}